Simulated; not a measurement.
{"formula": "KCN", "space_group": "Pmmn", "property": "the elastic constants, and the bulk, shear and Young's moduli", "method": {"name": "small strains, starting from the crystal as relaxed in rVV10", "program": "VASP 6.6.1", "run_in": "rVV10", "as_run": ["VASP strained the relaxed crystal, in rVV10."], "by_quantity": ["bulk modulus: rVV10, Hill's mean", "elastic constant C₁₁, elastic constant C₁₂, elastic constant C₁₃, elastic constant C₃₃, elastic constant C₄₄, elastic constant C₆₆: rVV10; in the model cell's axes, which needn't be the real crystal's"], "in_general": "The cell is strained slightly along each independent direction, its atoms are relaxed, and the elastic constants are read from the stresses, in the ground state's own method and magnetic order. The moduli are Hill's means for a dense polycrystal at 0 K. They say how a perfect crystal gives at first, and nothing of when it yields or breaks. Our DFT code, VASP or ABINIT gives the forces and stresses, and our own scripts fit the constants to them. Outside our DFT code they also relax the atoms, and they correct VASP's stress for its cutoff.", "caveats": ["At room temperature it is cubic, with its CN ions oriented at random. This is the ordered orthorhombic form that it takes when cold."]}, "notes": ["VASP strained the relaxed crystal, in rVV10."], "caution": "Some of these results are doubtful; see the notes after them.", "structure": {"origin_choice": 2, "cell": {"a": 4.117, "b": 6.021, "c": 5.28}, "sites": [["K", "2a", 0.25, 0.25, 0.2245], ["C", "2b", 0.25, 0.75, 0.3638], ["N", "2b", 0.25, 0.75, 0.1408]], "relaxed_in": "rVV10", "starting_structure": "a calculated one from the Materials Cloud three-dimensional crystals database, as copied in the data set Massive Atomic Diversity"}, "values": {"bulk_modulus_in_GPa": 20, "shear_modulus_in_GPa": 6, "Young's_modulus_in_GPa": 17}, "notes_on_the_results": {"notes": ["Elastic constants in GPa (atoms relaxed under strains of about 1%, x along a and y in the plane of a and b): C₁₁ = 30.9, C₁₂ = 3.5, C₁₃ = 24.8, C₂₂ = 41.2, C₂₃ = 5.3, C₃₃ = 46.1, C₄₄ = 2.4, C₅₅ = 5.3, C₆₆ = 3.8.", "A polycrystal, by Hill's mean: bulk modulus 19.8 GPa, shear modulus 6.3 GPa, Young's modulus 17.1 GPa, Poisson's ratio 0.36. The crystal is so anisotropic that the mean is only a rough guide, since Reuss's and Voigt's bounds put the shear modulus between 4.7 and 7.9 GPa."]}, "run_times": {"this_calculation": ["The learned potential PET-OMat, finite-difference Hessian to precondition DFT's relaxation, 7 runs (6 atoms): 9 s each on 4 vCPUs (AMD EPYC), summing to 63 s.", "VASP, rVV10 relaxation in a fixed cell for the elastic constants, 7 runs (6 atoms, 144 k-points): from 24 s (2 steps) to 2.4 min (5 steps) on 16 vCPUs, summing to 12 min.", "Together these used 3.3 vCPU-hours."]}}